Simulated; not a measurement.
{"formula": "CmTiO3Cl", "space_group": "C2/m", "property": "band gap", "method": {"name": "HSE06, without phonons or spin–orbit coupling, but for the values that name the coupling", "program": "dft", "known_error": "We have no test on such magnets, and in our tests on four magnetic dioxides of actinides HSE06 missed the measured gap by 0.3 eV on average."}, "notes": ["Whether the gap is direct is judged in the zone of the magnetic cell, which is twice as large as the crystal's primitive cell and folds its bands.", "That is with the moments along c, and is only an estimate, since a magnet's band edges may be other states in the two methods.", "The remaining notes are on the crystal's structure and ground state.", "Nearly all the compounds of Cm from which the hull is built are copies of like elements' compounds, so a missing competing phase is likelier than usual.", "r²SCAN can choose the wrong magnetic order, or give one to a crystal that really has none."], "values": {"band_gap_eV": 4.47, "gap_type": "indirect", "least_direct_gap_eV": 4.53, "band_gap_with_spin_orbit_eV": 3.97}, "structure": {"cell": {"a": 9.753, "b": 3.949, "c": 10.215, "beta": 106.91}, "sites": [["Cm", "4i", 0.2199, 0, 0.2047], ["Ti", "4i", 0.3789, 0, 0.5648], ["O", "4i", 0.1676, 0, 0.4399], ["O", "4i", 0.3509, 0, 0.7376], ["O", "4i", 0.4229, 0, 0.3802], ["Cl", "4i", 0.1116, 0, 0.9027]], "relaxed_in": "r²SCAN", "starting_structure": "a guess, made by putting other elements into another crystal's structure, with its cell estimated from like compounds, by learned potentials and a fit to DFT's volumes"}, "ground_state": {"method": "r²SCAN", "program": "dft", "energy_above_hull_meV_per_atom": 3, "band_gap_eV": 2.89, "band_gap_with_spin_orbit_eV": 2.39, "magnetic_order": "antiferromagnetic"}, "notes_on_the_results": {"notes": ["The gap with spin–orbit coupling is HSE06's, less the 0.50 eV that the coupling takes from the gap in r²SCAN on this structure."]}, "run_times": {"this_property": ["HSE06 single point with band energies (24 atoms, 24 k-points, bands at 5 k-points, spin-polarised): 11 min on 16 vCPUs (Intel Xeon)."]}}